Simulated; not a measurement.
{"formula": "Al8SbAs7", "space_group": "F-43m", "property": "a dopant's or impurity's charge states, levels and formation energy", "of": {"defect": "Bi on Al's site", "site": ["Al", "16e", 0.6246, 0.6246, 0.6246]}, "series": ["Guests on Al's site in Al8SbAs7 (F-43m)", "Bi on Al's site in different crystals"], "results": {"r²SCAN": {"method": {"name": "r²SCAN supercell at one k-point, searched from several starting structures in PBEsol, corrected for its size, and set against HSE06's band edges, with the energies of the states that are stable or nearly so from a larger supercell of 128 atoms at four k-points", "program": "VASP 6.6.1 for the supercells and the alignment of the band edges, and our DFT code for the host's permittivities, gap in HSE06 and competing phases, with our own scripts for the search, the relaxations and the size correction", "known_error": "As it's run here, against 16 measured levels of s and p elements on a site (12 in Si or Ge), this method was 0.09 eV off on average, or 7% of the gap (34% at worst), where guessing mid-gap is 31% off. That passed our mark. It gave no value for 2 more. The tests of the method as it's run here weren't blind: the calculation, and our rules for which values count, were refined after results on those cases had been seen, though nothing was fitted to them. Formation energies were checked only for 8 interstitial 3d metals in Si, and were 0.43 eV (16%) from measured ones on average, and mostly too low.", "formation_energies": "They are VASP's, all raised by 0.02 eV, which is our DFT code's difference from it on single points at a charge of 0, each with its own elements. That is because VASP's PAW files here are lighter."}, "values": {"host_band_gap_in_HSE06_eV": 1.65, "stable_charges": [2, 1, 0], "transition_levels": [{"charges": "+2/+1", "above_valence_band_eV": 0.14, "below_conduction_band_eV": 1.51}, {"charges": "+1/0", "above_valence_band_eV": 0.73, "below_conduction_band_eV": 0.93}], "formation_energy_with_fermi_level_at_valence_band_top_eV": {"+2": 1.05, "+1": 1.19, "0": 1.92, "-2": 6.01}, "formation_energy_with_fermi_level_in_mid_gap_eV": 1.92, "growth_for_these_energies": {"favours_the_defect": "most", "chemical_potentials_from_elements_at_0_K_eV": {"Bi": 0.0, "Al": -0.51}, "in_equilibrium_with": ["the phases into which the crystal would decompose, in its place", "solid BiSb from the Materials Project", "solid AlSb from the Materials Project"]}, "unpaired_electrons": {"+2": 0, "+1": 1, "0": 0}}, "bader_charges": {"method": "Bader's partition of r²SCAN's density in our DFT code, on VASP's structures and spins, in units of e. They are usually much smaller than formal charges.", "by_the_cell's_charge": {"+2": {"guest": 0.62, "atom_that_it_replaces": 2.09, "nearest_neighbours": [{"element": "As", "count": 4, "mean_charge": -1.47, "in_the_perfect_crystal": -2.09}]}, "+1": {"guest": 0.67, "atom_that_it_replaces": 2.09, "nearest_neighbours": [{"element": "As", "count": 4, "mean_charge": -1.62, "in_the_perfect_crystal": -2.09}]}, "0": {"guest": 0.71, "atom_that_it_replaces": 2.09, "nearest_neighbours": [{"element": "As", "count": 4, "mean_charge": -1.77, "in_the_perfect_crystal": -2.09}]}}}, "second_code": {"method": "Our DFT code repeated the stable states in r²SCAN as single points on VASP's structures and spins, with its own PAW files and its own energies of the elements. It then searched each for a lower electronic state, with the spin free and the atoms held. The structures, the band edges, any change in a larger supercell and any hydrogen-like estimate are taken from the first calculation, so those aren't checked.", "levels_above_valence_band": {"(+2/+1)": {"VASP_eV": 0.14, "dft_eV": 0.16, "difference_as_percent_of_the_gap": 1.1}, "(+1/0)": {"VASP_eV": 0.73, "dft_eV": 0.74, "difference_as_percent_of_the_gap": 0.8}}, "formation_energy_from_the_elements_in_mid_gap": {"VASP_eV": 2.41, "dft_eV": 2.43, "difference_as_percent": 0.8}, "search_by_charge": {"+2": "It found no state more than 0.05 eV lower.", "+1": "It found no state more than 0.05 eV lower.", "0": "It found no state more than 0.05 eV lower."}}, "g0w0": {"method": "Our DFT code ran G₀W₀ from r²SCAN, without spin–orbit coupling, on the host's own cell, with a k-mesh of 2×2×2, and on the defect's closed shells, with the supercell's 64 sites and one k-point. A closed shell's quasiparticle gives the level with the atoms held, and our own code corrects that for the cell's size, taking its charge as a point. VASP's energy of the relaxation that follows is added where an electron leaves, and subtracted where one arrives. A level that takes several electrons at once is the mean of its steps. These levels weren't converged in the cell's size or checked against measurements, and a d or f level can depend strongly on the functional from which G₀W₀ starts.", "host's_gap_eV": 1.96, "levels": {"(+2/+1)": {"r²SCAN's_level_as_percent_of_HSE06's_gap": 9, "G₀W₀'s_level_above_its_valence_band_eV": 0.27, "as_percent_of_its_gap": 14, "steps": [{"from_charge": 2, "to_charge": 1, "G₀W₀'s_level_with_the_atoms_held_eV": 0.43, "r²SCAN's_relaxation_energy_eV": 0.15, "change_in_a_larger_supercell_eV": -0.02}]}, "(+1/0)": {"r²SCAN's_level_as_percent_of_HSE06's_gap": 44, "G₀W₀'s_level_above_its_valence_band_eV": 0.82, "as_percent_of_its_gap": 42, "steps": [{"from_charge": 0, "to_charge": 1, "G₀W₀'s_level_with_the_atoms_held_eV": 0.63, "r²SCAN's_relaxation_energy_eV": 0.14, "change_in_a_larger_supercell_eV": 0.05}]}}}}, "HSE06": {"method": {"name": "HSE06 supercell at one k-point, with the atoms relaxed from where r²SCAN left them after a search in PBEsol, and corrected for its size, with r²SCAN's changes of energy in a larger supercell of 128 atoms at four k-points", "program": "Our DFT code, after the semilocal runs in VASP 6.6.1, with our own scripts for the search, the relaxations and the size correction", "known_error": "As it's run here, against 18 measured levels of s and p elements on a site (13 in Si or Ge), this method was 0.08 eV off on average, or 9% of the gap (36% at worst), and mostly too high, where guessing mid-gap is 32% off. That passed our mark. The tests of the method as it's run here weren't blind: the calculation, and our rules for which values count, were refined after results on those cases had been seen, though nothing was fitted to them."}, "values": {"host_band_gap_eV": 1.66, "stable_charges": [2, 1, 0], "transition_levels": [{"charges": "+2/+1", "above_valence_band_eV": 0.19, "below_conduction_band_eV": 1.48}, {"charges": "+1/0", "above_valence_band_eV": 0.72, "below_conduction_band_eV": 0.94}], "capture_of_a_carrier": {"check_of_the_relaxation_energy": {"method": "r²SCAN in VASP, on its own structures, corrected for each cell's size", "in_the_first_supercell_at_one_k_point_eV": 0.15, "in_128_atoms_with_four_k_points_eV": 0.13}, "charge_before": 1, "captures": "electron", "zero_phonon_line_eV": 0.94, "relaxation_energy_eV": 0.15, "mean_phonon_energy_meV": 33, "huang_rhys_factor": 4.6, "classical_barrier_to_nonradiative_capture_eV": 1.03, "emission_peak_if_radiative_eV": 0.79, "emission_width_at_300_K_eV": 0.22}}}, "DD-RSH-CAM": {"method": {"name": "DD-RSH-CAM supercell at one k-point, with the atoms relaxed from where r²SCAN left them after a search in PBEsol, and corrected for its size, with r²SCAN's changes of energy in a larger supercell of 128 atoms at four k-points", "program": "Our DFT code, after the semilocal runs in VASP 6.6.1, with our own scripts for the search, the relaxations and the size correction", "known_error": "As it's run here, against 16 measured levels of s and p elements on a site (13 in Si or Ge), this method was 0.10 eV off on average, or 10% of the gap (42% at worst), and mostly too high, where guessing mid-gap is 31% off. That passed our mark. It gave no value for 2 more. The tests of the method as it's run here weren't blind: the calculation, and our rules for which values count, were refined after results on those cases had been seen, though nothing was fitted to them."}, "values": {"host_band_gap_eV": 1.78, "stable_charges": [2, 1, 0], "transition_levels": [{"charges": "+2/+1", "above_valence_band_eV": 0.29, "below_conduction_band_eV": 1.49}, {"charges": "+1/0", "above_valence_band_eV": 0.81, "below_conduction_band_eV": 0.97}]}}}, "formation_energy_from_the_elements_in_mid_gap": {"about": "The guest comes from its element at 0 K, and any atom that it replaces returns to its own, so no compound limits their chemical potentials. The Fermi level is in the middle of HSE06's gap, and each method has its own lowest charge there. The elements have r²SCAN's structures and magnetic orders in each method, but for weak moments and moves worth under 0.05 eV, and any change that r²SCAN found in a larger supercell is added in each. Unless it's noted otherwise, the r²SCAN and rev-vdW-DF2 values are VASP's, shifted by our DFT code's difference from it on single points in r²SCAN. The HSE06 value comes from the same code and supercells as its levels, with no dispersion forces. The rev-vdW-DF2 value comes from single points in VASP on r²SCAN's structures and spins, at each charge within 0.5 eV of the lowest in r²SCAN. HSE06's and rev-vdW-DF2's formation energies haven't been checked against measurements.", "r²SCAN": {"program": "VASP, shifted towards our DFT code", "charge": 0, "energy_eV": 2.43}, "HSE06": {"program": "our DFT code", "charge": 0, "energy_eV": 2.5, "by_charge_with_fermi_level_at_valence_band_top_eV": {"+2": 1.59, "+1": 1.78, "0": 2.5}}, "rev-vdW-DF2": {"program": "VASP, shifted towards our DFT code", "charge": 0, "energy_eV": 2.3}, "agreement": {"on_the_sign": "they agree", "spread_eV": 0.2, "spread_as_percent_of_the_mean_size": 8}}, "explaining_quantities": {"about": "These are for the first supercell, and the charges that came out stable, except those whose energy is only an estimate. Each functional relaxes from the last one's structure, and stops once it's predicted to gain under 8 meV more (16 in r²SCAN, after its first step), so distances may be a few hundredths of an Å off its own minimum, or still the last one's. One k-point can split bonds that should be equal, by as much as 6% for a soft centre in a narrow gap, and so a splitting of that size doesn't show a real distortion. A guest's move off its site may be false too. Orbitals are Kohn–Sham ones at the supercell's one k-point, which misses the band edges, and count from that functional's own valence-band top with no correction for the cell's charge, so they aren't transition levels. The nearest atoms needn't all be bonded.", "host_band_edges_on_r²SCAN's_structure_with_the_mean_potentials_aligned": {"r²SCAN": {"valence_band_top_eV": 0.0, "conduction_band_bottom_eV": 1.37}, "HSE06": {"valence_band_top_eV": -0.25, "conduction_band_bottom_eV": 1.4}}, "host_static_permittivity_in_r²SCAN_principal_values": [10.5, 10.5, 10.5], "r²SCAN": {"moments_and_shares": "within VASP's atomic spheres", "nearest_atoms_of_the_replaced_atom_Å": {"As": [2.48, 2.48, 2.48, 2.49]}, "by_charge": {"+2": {"no_atom_moved_in_this_functional": true, "nearest_atoms_Å": {"As": [2.73, 2.73, 2.73, 2.75]}, "guest_off_its_site_Å": 0.08, "largest_move_of_a_host_atom_Å": 0.34, "the_cell's_moment_μB": 0, "highest_filled_orbital": {"eV": -0.24, "percent_on_the_guest": 0}, "lowest_empty_orbital": {"eV": 0.33, "percent_on_the_guest": 17}}, "+1": {"no_atom_moved_in_this_functional": true, "nearest_atoms_Å": {"As": [2.77, 2.77, 2.77, 2.78]}, "guest_off_its_site_Å": 0.03, "largest_move_of_a_host_atom_Å": 0.32, "the_cell's_moment_μB": 1, "moment_on_the_guest_μB": -0.01, "highest_filled_orbital": {"eV": 0.24, "percent_on_the_guest": 17}, "lowest_empty_orbital": {"eV": 0.63, "percent_on_the_guest": 18}}, "0": {"no_atom_moved_in_this_functional": true, "nearest_atoms_Å": {"As": [2.8, 2.81, 2.81, 2.81]}, "guest_off_its_site_Å": 0.14, "largest_move_of_a_host_atom_Å": 0.38, "the_cell's_moment_μB": 0, "highest_filled_orbital": {"eV": 0.48, "percent_on_the_guest": 17}, "lowest_empty_orbital": {"eV": 1.75, "percent_on_the_guest": 9}}}}, "HSE06": {"moments_and_shares": "Hirshfeld's and Voronoi's, in our DFT code", "nearest_atoms_of_the_replaced_atom_Å": {"As": [2.48, 2.49, 2.49, 2.49]}, "by_charge": {"+2": {"nearest_atoms_Å": {"As": [2.71, 2.71, 2.71, 2.73]}, "guest_off_its_site_Å": 0.06, "largest_move_of_a_host_atom_Å": 0.29, "the_cell's_moment_μB": 0, "highest_filled_orbital": {"eV": -0.27, "percent_on_the_guest": 0}, "lowest_empty_orbital": {"eV": 0.78, "percent_on_the_guest": 11}}, "+1": {"nearest_atoms_Å": {"As": [2.75, 2.76, 2.76, 2.76]}, "guest_off_its_site_Å": 0.01, "largest_move_of_a_host_atom_Å": 0.28, "the_cell's_moment_μB": 1, "moment_on_the_guest_μB": 0.04, "highest_filled_orbital": {"eV": 0.37, "percent_on_the_guest": 10}, "lowest_empty_orbital": {"eV": 1.0, "percent_on_the_guest": 10}}, "0": {"nearest_atoms_Å": {"As": [2.78, 2.8, 2.8, 2.8]}, "guest_off_its_site_Å": 0.12, "largest_move_of_a_host_atom_Å": 0.36, "the_cell's_moment_μB": 0, "highest_filled_orbital": {"eV": 0.58, "percent_on_the_guest": 10}, "lowest_empty_orbital": {"eV": 2.05, "percent_on_the_guest": 4}}}}, "DD-RSH-CAM": {"moments_and_shares": "Hirshfeld's and Voronoi's, in our DFT code", "nearest_atoms_of_the_replaced_atom_Å": {"As": [2.48, 2.49, 2.49, 2.49]}, "by_charge": {"+2": {"nearest_atoms_Å": {"As": [2.69, 2.7, 2.7, 2.72]}, "guest_off_its_site_Å": 0.06, "largest_move_of_a_host_atom_Å": 0.29, "the_cell's_moment_μB": 0, "highest_filled_orbital": {"eV": -0.26, "percent_on_the_guest": 0}, "lowest_empty_orbital": {"eV": 0.97, "percent_on_the_guest": 11}}, "+1": {"nearest_atoms_Å": {"As": [2.75, 2.76, 2.76, 2.76]}, "guest_off_its_site_Å": 0.01, "largest_move_of_a_host_atom_Å": 0.28, "the_cell's_moment_μB": 1, "moment_on_the_guest_μB": 0.05, "highest_filled_orbital": {"eV": 0.38, "percent_on_the_guest": 10}, "lowest_empty_orbital": {"eV": 1.18, "percent_on_the_guest": 10}}, "0": {"nearest_atoms_Å": {"As": [2.78, 2.8, 2.81, 2.81]}, "guest_off_its_site_Å": 0.14, "largest_move_of_a_host_atom_Å": 0.37, "the_cell's_moment_μB": 0, "highest_filled_orbital": {"eV": 0.58, "percent_on_the_guest": 10}, "lowest_empty_orbital": {"eV": 2.17, "percent_on_the_guest": 4}}}}}, "structure": {"host": {"relaxed_in": "r²SCAN", "relaxed_by": "our DFT code", "cell": {"a": 11.485}, "sites": [["Al", "16e", 0.13, 0.13, 0.13], ["Al", "16e", 0.6246, 0.6246, 0.6246], ["Sb", "4a", 0, 0, 0], ["As", "4b", 0.5, 0.5, 0.5], ["As", "24g", 0.5005, 0.25, 0.25]], "starting_structure": "an ordered model of a disordered alloy, made by putting other elements into a structure from the Materials Project or the Crystallography Open Database and relaxing it with the learned potential PET-OMat"}, "defect_in_r²SCAN": {"supercell_vectors_Å": [[0.0, 11.485, 0.0], [-11.485, 0.0, 0.0], [0.0, 0.0, 11.485]], "the_16_nearest_atoms_from_the_guest_by_charge_Å": {"+2": [["As", -1.61, -1.61, -1.5], ["As", -1.62, 1.5, 1.61], ["As", 1.5, -1.62, 1.61], ["As", 1.58, 1.58, -1.59], ["Al", 2.91, 2.91, 0.07], ["Al", 2.83, -0.03, -2.99], ["Al", -0.03, 2.84, -2.99], ["Al", -0.01, 2.88, 2.96], ["Al", 2.88, -0.01, 2.96], ["Al", -0.02, -2.96, -2.88], ["Al", 2.81, -3.03, 0.05], ["Al", -2.96, -0.02, -2.88], ["Al", -3.03, 2.81, 0.05], ["Al", -2.97, -2.97, 0.09], ["Al", -0.06, -3.04, 2.9], ["Al", -3.05, -0.06, 2.9]], "+1": [["As", -1.6, -1.6, -1.59], ["As", -1.61, 1.59, 1.61], ["As", 1.59, -1.61, 1.61], ["As", 1.6, 1.6, -1.61], ["Al", 2.92, 2.92, 0.03], ["Al", 0.02, 2.85, -2.99], ["Al", 2.85, 0.01, -2.99], ["Al", 0.0, -2.93, -2.92], ["Al", -2.93, 0.0, -2.92], ["Al", 0.0, 2.92, 2.94], ["Al", 2.92, 0.0, 2.94], ["Al", -3.01, 2.85, 0.04], ["Al", 2.85, -3.01, 0.04], ["Al", -2.93, -2.93, 0.03], ["Al", -3.0, 0.01, 2.87], ["Al", 0.01, -3.0, 2.86]], "0": [["As", 1.61, 1.62, -1.61], ["As", -1.54, -1.54, -1.77], ["As", -1.54, 1.78, 1.54], ["As", 1.78, -1.54, 1.54], ["Al", -2.83, -2.83, -0.11], ["Al", -2.9, 0.17, 2.77], ["Al", 0.17, -2.9, 2.77], ["Al", 0.08, -2.84, -3.02], ["Al", -2.84, 0.08, -3.02], ["Al", 3.03, 0.09, 2.85], ["Al", 0.08, 3.03, 2.85], ["Al", 2.97, -2.92, -0.04], ["Al", -2.92, 2.97, -0.04], ["Al", 2.91, 0.12, -3.04], ["Al", 0.11, 2.91, -3.04], ["Al", 2.97, 2.98, -0.06]]}}}, "notes": {"on all the methods": ["Charges from +2 to −2 were calculated, in a supercell of 64 atoms whose images lie 11.5 Å apart. There, at one mean-value k-point, away from Γ, VASP relaxed 52 defect structures with PBEsol, and then, with r²SCAN, the best at each charge that the defect held. A relaxation stops, often at its first step in the second functional, once it is predicted to gain under 4 meV more in the first or 8 meV in the second (16 after its first step), and that gain is counted. One that runs out of steps may have up to 50 meV left. The size correction (after Kumagai and Oba) uses a static permittivity of 10.5. Of the structures in PBEsol, 12 began from random distortions on the reported site, at charges of +2, +1 and 0. Where PBEsol left other forms near the best there, the lowest few were relaxed in r²SCAN too. Last, one in PBEsol began from the best structure of a nearby charge. That stage found no clearly lower state that is counted. Each of two sites of Al had its own search through the charges. The numbers here are for the site Al2, on which the defect costs least in r²SCAN, to within 0.05 eV, at a charge of 0.", "Spin–orbit coupling is left out, and could move a level in the 6p shell of Bi by half an eV or more, though hardly one in its 6s shell. That near the valence-band top, and at so high a charge, (+2/+1) may not lie in the gap at all, given the error of the correction for the cell's size.", "The levels on the other site are only for information, and are from r²SCAN's energies in the first supercell, counted from HSE06's valence-band top. On Al1 it costs 0.17 eV more in mid-gap, and has (+2/+1) at 0.43 eV; (+1/0) at 0.90 eV.", "Only the nearest neighbours are listed, so longer bonds may be left out.", "An element's sites are numbered in the order in which the structure lists them.", "Every value leaves out spin–orbit coupling, which in r²SCAN narrows the host's gap by 0.13 eV (9%).", "The host was relaxed with its symmetry kept. On a coarser k-mesh that both codes took, VASP's gap with the supercell's PAW files differs from our DFT code's in HSE06 by +0.020 eV (+1.2%), and in DD-RSH-CAM by +0.085 eV (+4.8%). The conduction-band bottom is set by our DFT code's gap, so depths below it from VASP's cells would change by as much against VASP's own.", "DD-RSH-CAM's share of exact exchange comes from the electronic permittivity in r²SCAN, and wasn't made self-consistent. Fitted to the screening in the random-phase approximation on r²SCAN's bands, its inverse range is 1.18 Å⁻¹.", "The search can still miss a lower structure. In 91 settled defects of a random sample, twelve further random starting structures at each charge that they held lowered the least energy at some Fermi level by over 0.1 eV in 11, in r²SCAN's first supercell. The median of those falls was 0.4 eV (17% of the gap), and the largest 1.9 eV. Counting unstable charges too, 27 of 424 states fell by over 0.1 eV. This record's values include no such further random structures.", "To scale any error here, 0.1 eV is 6% of this crystal's gap in HSE06. The tests and other runs of ours that the methods' notes cite mostly used earlier builds of the programs."], "on r²SCAN": ["Aligned by the mean electrostatic potential, HSE06's valence-band top lies 0.25 eV below r²SCAN's, and its conduction-band bottom 0.03 eV above r²SCAN's, whose gap is 1.37 eV with the supercell's settings. Unless it is said below, a deep level stays put while those edges move, so its depth changes by that edge's shift.", "With r²SCAN, VASP also relaxed the states that are stable or nearly so in a larger supercell, of 128 atoms whose images lie 16.2 Å apart, and corrected them likewise. That changed their energies by +0.01 eV at +2, −0.01 eV at +1 and +0.04 eV at 0. In that cell they and the perfect crystal were last relaxed with four k-points in place of one, which by itself changed their energies by up to 0.03 eV. The results include those changes, while the structures and the relaxation that follows a capture are the first cell's. Any other charge takes the change of the nearest one that was repeated. Counting from the valence-band top, the first cell alone gave (+2/+1) at 0.16 eV; (+1/0) at 0.68 eV.", "No negative state was found to be stable in the gap (though the crossing (0/−2) lies only 0.39 eV inside the conduction band).", "At a charge of +2, it has 4 As at 2.74 Å, where Al had 4 As at 2.48 Å. At a charge of +1, with one unpaired electron and 76% of the atoms' spin on four As, it has 4 As at 2.77 Å, where Al had 4 As at 2.48 Å. At a charge of 0, it has 4 As at 2.81 Å, where Al had 4 As at 2.48 Å.", "At a charge of −2 it or the atoms near it can rearrange, but the best such structure that was found misses being stable by 0.78 eV where it comes nearest: it has 4 As at 2.79 to 3.24 Å and 1 Al at 3.40 Å, where Al had 4 As at 2.48 Å, and lies 0.8 Å off the site.", "These energies put the crystal 20 meV per atom above its competing phases of other formulas, which is within the functional's error, so it is taken as level with them, which narrows the chemical potentials' range or fixes them.", "At a charge of +1 the defect can capture an electron from the conduction-band bottom, which frees 0.93 eV. The atoms then move, by 2.3 amu^½ Å in mass-weighted distance, and give 0.15 eV to phonons, so the emission peaks at 0.77 eV. Of that relaxation, 0.03 eV is the correction for the cell's size, mostly for the ions' polarisation beyond it. The motion and its forces are only those within the cell. By the forces that set off that motion, the phonons' mean energy is 35 meV, and so the Huang–Rhys factor is 4.3. That makes the band 0.17 eV wide at half its height in the cold, and 0.22 eV at 300 K. The two states' parabolas cross 0.98 eV up, which is the classical barrier to capture without light. Any error in HSE06's gap passes into these energies. Stiff modes rule the phonons' mean energy, so the Huang–Rhys factor is a lower bound. In our tests of an earlier version of this method in GaN, emission peaks were 0.15 to 0.9 eV too low, or 4 to 26% of its gap.", "The level (+2/+1) lies inside r²SCAN's own valence band, and would leave the gap if it moved with that edge to HSE06's.", "The chemical potentials rest on energies at 0 K in r²SCAN, by our DFT code, of the elements, the host and any competing phases, each relaxed within its symmetry and searched for lower magnetic states in small cells. Those phases were picked from lists of known and predicted crystals by earlier calculations and learned potentials' estimates, so one may have been missed. Unmeasured cells that seem to be only the host with a little of the guest weren't counted.", "The formation energy depends only on the difference between the two chemical potentials, and other pairs may give the same.", "The potentials depend on a compound of which our lists have no measured structure. If it isn't really so stable, the defect would usually cost less."], "on HSE06": ["Our DFT code then relaxed the perfect cell and four of the defect's structures in HSE06, on the same lattice. The perfect cell's atoms moved by up to 0.01 Å, which gained 0.00 eV, and the defect's structures were given the same moves beforehand. The valence-band top and the gap of 1.66 eV are HSE06's by our DFT code for the crystal's own cell, whose atoms were relaxed likewise, but on a k-mesh and with its symmetry kept. That widened the gap by 0.01 eV.", "At each structure's end our DFT code searched for a lower electronic state, with the net spin free. The atoms were held in that search, so it can miss a state that is lower only once they have moved. For the states that count it found none more than 0.03 eV lower.", "With r²SCAN, VASP also relaxed the states that are stable or nearly so in a larger supercell, of 128 atoms whose images lie 16.2 Å apart, and corrected them likewise. That changed their energies by +0.01 eV at +2, −0.01 eV at +1 and +0.04 eV at 0. In that cell they and the perfect crystal were last relaxed with four k-points in place of one, which by itself changed their energies by up to 0.03 eV. HSE06 wasn't run in that cell, and its energies at those charges are given the same changes. Any other charge takes the change of the nearest one that was repeated.", "As the Fermi level rises through the gap, the defect's charge goes from +2 to +1, then 0. (+2/+1) lies 0.19 eV above the valence-band top and 1.48 eV below the conduction-band bottom. (+1/0) lies 0.72 eV above the valence-band top and 0.94 eV below the conduction-band bottom. No negative state was found to be stable in the gap (though the crossing (0/−2) lies only 0.34 eV inside the conduction band).", "Counting from the valence-band top, the study from r²SCAN's energies, in HSE06's gap of 1.65 eV on r²SCAN's structure, has (+2/+1) at 0.14 eV; (+1/0) at 0.73 eV.", "At a charge of +2, it has 4 As at 2.71 Å, where Al had 4 As at 2.49 Å. At a charge of +1, with one unpaired electron and 63% of the atoms' spin on four As, it has 4 As at 2.76 Å, where Al had 4 As at 2.49 Å. At a charge of 0, it has 4 As at 2.78 to 2.80 Å, where Al had 4 As at 2.49 Å.", "At a charge of −2 it can rearrange, but the best such structure that was found misses being stable by 0.68 eV where it comes nearest: it has 4 As at 2.79 to 3.23 Å and 2 Al at 3.37 Å, where Al had 4 As at 2.49 Å, and lies 0.8 Å off the site.", "The defect's own relaxation in HSE06 gained 0.01 eV at +2, 0.01 eV at +1, 0.01 eV at 0 and 0.02 eV at −2.", "At a charge of +1 the defect can capture an electron from the conduction-band bottom, which frees 0.94 eV. The atoms then move, by 1.9 amu^½ Å in mass-weighted distance, and give 0.15 eV to phonons, so the emission peaks at 0.79 eV. Of that relaxation, 0.03 eV is the correction for the cell's size, mostly for the ions' polarisation beyond it. The motion and its forces are only those within the cell. By the forces that set off that motion, the phonons' mean energy is 33 meV, and so the Huang–Rhys factor is 4.6. That makes the band 0.17 eV wide at half its height in the cold, and 0.22 eV at 300 K. The two states' parabolas cross 1.0 eV up, which is the classical barrier to capture without light. Any error in HSE06's gap passes into these energies. Stiff modes rule the phonons' mean energy, so the Huang–Rhys factor is a lower bound. This hybrid's light, as it's calculated here, wasn't checked against measurement."], "on DD-RSH-CAM": ["Our DFT code then relaxed the perfect cell and four of the defect's structures in DD-RSH-CAM, on the same lattice. The perfect cell's atoms moved by up to 0.01 Å, which gained 0.00 eV, and the defect's structures were given the same moves beforehand. The valence-band top and the gap of 1.78 eV are DD-RSH-CAM's by our DFT code for the crystal's own cell, whose atoms were relaxed likewise, but on a k-mesh and with its symmetry kept. That hardly changed the gap. DD-RSH-CAM's share of exact exchange falls from 100% at short range to 12% at long range, which is the inverse of the crystal's electronic permittivity, and is half way between at 0.4 Å.", "At each structure's end our DFT code searched for a lower electronic state, with the net spin free. The atoms were held in that search, so it can miss a state that is lower only once they have moved. For the states that count it found none more than 0.03 eV lower.", "With r²SCAN, VASP also relaxed the states that are stable or nearly so in a larger supercell, of 128 atoms whose images lie 16.2 Å apart, and corrected them likewise. That changed their energies by +0.01 eV at +2, −0.01 eV at +1 and +0.04 eV at 0. In that cell they and the perfect crystal were last relaxed with four k-points in place of one, which by itself changed their energies by up to 0.03 eV. DD-RSH-CAM wasn't run in that cell, and its energies at those charges are given the same changes. Any other charge takes the change of the nearest one that was repeated.", "As the Fermi level rises through the gap, the defect's charge goes from +2 to +1, then 0. (+2/+1) lies 0.29 eV above the valence-band top and 1.49 eV below the conduction-band bottom. (+1/0) lies 0.81 eV above the valence-band top and 0.97 eV below the conduction-band bottom. No negative state was found to be stable in the gap (though the crossing (0/−2) lies only 0.27 eV inside the conduction band).", "Counting from the valence-band top, the study from r²SCAN's energies, in HSE06's gap of 1.7 eV, has (+2/+1) at 0.14 eV; (+1/0) at 0.73 eV. That puts (+2/+1) 1.51 eV and (+1/0) 0.93 eV below HSE06's conduction-band bottom.", "At a charge of +2, it has 4 As at 2.69 to 2.72 Å, where Al had 4 As at 2.48 Å. At a charge of +1, with one unpaired electron and 62% of the atoms' spin on four As, it has 4 As at 2.76 Å, where Al had 4 As at 2.48 Å. At a charge of 0, it has 4 As at 2.80 Å, where Al had 4 As at 2.48 Å.", "At a charge of −2 it can rearrange, but the best such structure that was found misses being stable by 0.53 eV where it comes nearest: it has 4 As at 2.79 to 3.21 Å and 2 Al at 3.39 Å, where Al had 4 As at 2.48 Å, and lies 0.8 Å off the site.", "The defect's own relaxation in DD-RSH-CAM gained 0.01 eV at +2, 0.01 eV at +1, 0.00 eV at 0 and 0.02 eV at −2.", "At a charge of +1 the defect can capture an electron from the conduction-band bottom, which frees 0.97 eV. The atoms then move, by 2.5 amu^½ Å in mass-weighted distance, and give 0.15 eV to phonons, so the emission peaks at 0.82 eV. Of that relaxation, 0.03 eV is the correction for the cell's size, mostly for the ions' polarisation beyond it. The motion and its forces are only those within the cell. By the forces that set off that motion, the phonons' mean energy is 32 meV, and so the Huang–Rhys factor is 4.7. That makes the band 0.17 eV wide at half its height in the cold, and 0.22 eV at 300 K. The two states' parabolas cross 1.1 eV up, which is the classical barrier to capture without light. Any error in DD-RSH-CAM's gap passes into these energies. Stiff modes rule the phonons' mean energy, so the Huang–Rhys factor is a lower bound. This hybrid's light, as it's calculated here, wasn't checked against measurement."]}, "run_times": ["HSE06 single point, with a search for lower states, in our DFT code, 2 runs (64 atoms): 103 to 121 s each on 8 vCPUs (AMD EPYC, Intel Xeon).", "HSE06 relaxation, with a search for lower states, in our DFT code, 6 runs (64 atoms): 130 to 1,047 s each on 8 vCPUs (AMD EPYC, Intel Xeon).", "HSE06 band edges of the host in our DFT code (16 atoms): 17 s on 16 vCPUs (AMD EPYC).", "HSE06 relaxation of the host's own cell in our DFT code (16 atoms): 30 s on 8 vCPUs (AMD EPYC).", "HSE06 band edges of the host in our DFT code (16 atoms): 30 s on 8 vCPUs (AMD EPYC).", "DD-RSH-CAM single point, with a search for lower states, in our DFT code, 2 runs (64 atoms): 166 to 198 s each on 8 vCPUs (AMD EPYC, Intel Xeon).", "DD-RSH-CAM relaxation, with a search for lower states, in our DFT code, 6 runs (64 atoms): 114 to 1,561 s each on 8 vCPUs (AMD EPYC, Intel Xeon).", "DD-RSH-CAM band edges of the host in our DFT code (16 atoms): 21 s on 16 vCPUs (AMD EPYC).", "DD-RSH-CAM relaxation of the host's own cell in our DFT code (16 atoms): 45 s on 8 vCPUs (AMD EPYC).", "HSE06 single point of a reference in our DFT code, 2 runs (1 to 2 atoms): 11 to 16 s each on 8 vCPUs (AMD EPYC).", "r²SCAN single point, with a search for lower states, in our DFT code, 4 runs (64 atoms): 60 to 142 s each on 8 vCPUs (Intel Xeon).", "r²SCAN single point of a reference in our DFT code, 2 runs (1 to 2 atoms): 2 to 3 s each on 8 vCPUs (AMD EPYC).", "G₀W₀ of the host in our DFT code (16 atoms): 87 s on 16 vCPUs (Intel Xeon).", "G₀W₀ of a doped supercell in our DFT code, 2 runs (64 atoms): 75 to 80 s each on 16 vCPUs (AMD EPYC, Intel Xeon)."]}